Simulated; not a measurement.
{"property": "local vibrational modes of a defect", "host": "bulk 2H-WSe₂", "formula": "WSe2", "defect": "Cl on a site of Se paired with a vacancy of Se", "symbol": "Cl_Se–v_Se", "charge": "+1", "space_group_of_the_host": "P6_3/mmc", "series": ["Local modes of Cl on a site of Se paired with another defect, in bulk 2H-WSe₂", "Local modes of Cl_Se–v_Se in bulk 2H-WSe₂, by charge", "Local modes of Cl_Se–v_Se(+1) across hosts"], "method": "Every value is calculated by DFT, and not measured, in the plane-wave PAW program VASP 6.6.1, and is in the meta-GGA r²SCAN unless it's under another method's name. The cell has 72 sites, on the measured lattice (Schutte et al., Journal of Solid State Chemistry, 1987, doi:10.1016/0022-4596(87)90057-0), with one mean-value k-point, a cutoff of 500 eV and the PAW files Cl_GW, Se_GW and W_sv_GW. Its charge has a uniform background, and its forces no correction for that. Each run began with a rough one in PBEsol, from neutral atoms, whose mismatch in charge can set off a BRMIX warning there. The form and spin that it starts from were the lowest at this charge in HSE06, in a search of many sites, shapes and spins in our DFT code, on an earlier build, in which this charge is stable for some Fermi levels. That leaves out states whose carrier spreads into the host's bands. Such a search misses a lower form in about 4% of cases. r²SCAN relaxed that start, and moved the light atom (Cl#1) by ±0.02 Å along three axes. The other force constants began as the perfect supercell's in r²SCAN, with guessed springs for new bonds. Those that a local mode needs were then calculated, by further moves along it, until at least 95% of it lay along calculated moves. That analysis is by our own code. To compare methods, the screened hybrid HSE06 and the GGAs PBEsol and RPBE were each set to relax the defect in that cell, and to move it there along the highest of those modes, up to three (only the highest of a degenerate set), allowing for a small change in their shape. All keep that one lattice. Each method's own would change its values. There is no dispersion term, spin–orbit coupling, temperature or zero-point expansion of the lattice.", "lab_check": "For modes of heavier atoms, r²SCAN passed a check against 45 measured lines in semiconductors, with none in an oxide. It found no mode for one. Its harmonic values of the rest were 2.0% off on average and 9% at worst, and its changes between defects in one host were 8% off, with the right sign in 269 of the 270 that were over 3%. HSE06 was about 2% off, and PBEsol and RPBE 3 to 4% too low. Over both H and heavier atoms, 45 isotope shifts were 4.6% off. Most of the measured lines were read in abstracts, reviews and tables, and no mode in a gap of the host's bands was among them.", "known_error": "In 95 defects in oxides, nitrides and other crystals with wide gaps, a cell of about twice this size changed local modes by 0.5% on average and 2.6% at most, but for one that relaxed otherwise. A 2×2×2 k-mesh changed those of about 120 defects by 0.2% on average and 3% at most. Harder PAW files at 950 eV changed 115 defects' modes by 0.5% on average and 7% at most. Moving every atom changed three defects' by at most 0.2%. A mode near a band's edge can count as local in one cell and not in another, and one can be missed if it's weakly localised, above all in a gap, or if it lies mostly on a displaced neighbour. Under 1,000 cm⁻¹ HSE06's values, which come from its forces, are now and then rough. ", "definitions": "A local mode here lies outside the perfect crystal's phonon bands (over 1% above their top, or in a gap and 2.5% clear of them), and has at least 30% of its kinetic energy on the light atoms and their neighbours. The defect's other atoms may have modes of their own, which are given apart, and only where they were calculated and lie over 2% above the bands. The point group is that of the atoms within about 3 Å of the defect, to 0.05 Å. Modes that it makes degenerate are given as one, at their mean, since the cell's shape and its k-points can split them, and can lower the point group too. Wavenumbers are harmonic unless they're called anharmonic, and are for each element's commonest isotope. Whether a mode shows in infrared absorption or Raman scattering isn't calculated. A light atom's force constants and own wavenumbers are with every other atom held, along its three principal axes, and aren't lines of a spectrum. Its quartiles are those of the wavenumbers among which its kinetic energy along that axis is shared once all atoms move. Inside the host's bands these are rough, since they rest mostly on the perfect crystal's force constants, and are no sharp lines. A small v is a vacancy.", "structure_in_r²SCAN": {"shape": "One Cl lies on a 3-fold site of Se, with 3 W at 2.43 Å. A 3-fold site of Se is empty, 3.38 Å from the Cl.", "point_group": "C3v", "atoms_Å": {"Cl#1": "0.000 0.000 0.000", "W#2": "1.517 -0.877 1.680", "W#3": "-0.001 1.756 1.676", "W#4": "-1.524 -0.879 1.673"}, "largest_force_left_eV/Å": 0.009}, "electrons_in_r²SCAN": {"net_spin_μB": 0, "least_gap_within_one_spin_at_the_k_point_eV": 0.99, "energies_of_other_net_spins_above_it_unrelaxed_eV": {"2 μB": 0.98}}, "top_of_the_host's_phonon_bands_in_r²SCAN": "313 cm⁻¹, from the force constants of a perfect cell of 120 sites. Those lack the long-range field of the longest longitudinal optical waves, which may lie higher, or in a gap. Without that field a gap among the optical bands can also close, and a mode in it then isn't listed.", "local_modes": [{"r²SCAN_wavenumber_cm⁻¹": 323, "degeneracy": 1, "lies": "3% above the host's phonon bands, but so near them that the longest longitudinal optical waves, which the cell lacks, may reach it", "shares_of_its_kinetic_energy": {"Cl#1": 0.56, "W#2": 0.06, "W#3": 0.06, "W#4": 0.06}, "moves_for_a_longest_of_1": {"Cl#1": "0.00 0.00 -1.00", "W#2": "0.06 -0.04 0.13", "W#3": "0.00 0.07 0.12", "W#4": "-0.06 -0.03 0.12"}, "changes_of_bonds_with_those_moves": {"Cl#1–W#4": 0.82, "Cl#1–W#3": 0.83, "Cl#1–W#2": 0.83}, "direction_of_Cl#1's_move": "0° from the c axis", "isotopes_in_r²SCAN": [{"change": "³⁷Cl in place of ³⁵Cl at Cl#1", "wavenumber_cm⁻¹": 319, "shift_cm⁻¹": -4.5}], "by_method_cm⁻¹": {"r²SCAN": 323, "HSE06": 334, "PBEsol": 328, "RPBE": 320}, "methods'_range_as_%_of_their_mean": 4.4}], "light_atoms_in_r²SCAN": [{"atom": "Cl#1", "neighbours_Å": {"W#4": 2.428, "W#3": 2.428, "W#2": 2.428}, "principal_axes": [{"axis": "-0.03 0.00 1.00", "force_constant_eV/Å²": 11.0, "own_wavenumber_cm⁻¹": 293, "quartiles_cm⁻¹": [300, 320, 320]}, {"axis": "-0.67 0.74 -0.01", "force_constant_eV/Å²": 10.3, "own_wavenumber_cm⁻¹": 283, "quartiles_cm⁻¹": [280, 300, 300]}, {"axis": "0.74 0.67 0.02", "force_constant_eV/Å²": 10.2, "own_wavenumber_cm⁻¹": 281, "quartiles_cm⁻¹": [270, 300, 300]}]}], "bonds_by_method_Å": {"mean from Cl#1 to W#4, W#3 and W#2": {"r²SCAN": 2.428, "HSE06": 2.409, "PBEsol": 2.407, "RPBE": 2.437}}, "host_crystal": {"primitive_cell_Å": ["3.2820 0.0000 0.0000", "-1.6410 2.8423 0.0000", "0.0000 0.0000 12.9600"], "supercell_matrices": {"72 sites": [[-2, 2, 0], [-4, -2, 0], [1, 0, 1]]}}, "run_times": ["r²SCAN relaxation, force constants and local modes, in VASP, in the small cell (71 atoms): 2,294 s on 16 vCPUs (Intel Xeon).", "HSE06 relaxation and displacements, in VASP, in the small cell (71 atoms): 2,950 s on 32 vCPUs (AMD EPYC).", "PBEsol relaxation and displacements, in VASP, in the small cell (71 atoms): 393 s on 16 vCPUs (Intel Xeon).", "RPBE relaxation and displacements, in VASP, in the small cell (71 atoms): 487 s on 16 vCPUs (AMD EPYC).", "r²SCAN single point at another spin, in VASP, in the small cell (71 atoms): 139 s on 32 vCPUs (Intel Xeon)."]}